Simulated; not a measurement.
{"formula": "Y2RuGa6", "space_group": "P-3m1", "property": "orbital make-up of the electronic states", "method": {"name": "r²SCAN, with Löwdin's projections of the states", "program": "our DFT code", "known_error": "In our tests on 61 crystals, our DFT code and VASP agreed within 0.05 eV on a centre and 1 point on a share nine times in ten, but another choice of orbitals often changes a share by 10 to 60% of itself, and typically moves a centre by 0.1 eV, or by 0.3 for an early metal's d and 0.7 for a metal's p."}, "notes": ["Our DFT code projects the states on free atoms' orbitals, made orthogonal by Löwdin's method, and our own script averages over energy, so counts and shares are approximate.", "A shell's centre is the mean energy of the middle 80% of its filled states, over all its element's atoms, and its marks are the means around their 10% and 90% points. Its count includes its share of the bonds, so a formally empty shell has one too.", "Energies are from the Fermi level, and states are counted down to −12 eV, or −17 for Y 4d, Ga 4s and Ga 4p. A shell may have gaps between its marks, so its centre is a mean and needn't be a level. Weight in a distant band can pull a mark far out, and the centre too.", "Densities of states are of both spins, and are converged to about 5%, except beside narrow peaks and in dips. Those at the Fermi level are averaged over about 0.1 eV, so beside a steep edge they take in its tail.", "The rest of the states lies in shells that aren't named, such as most elements' outer s, or in no orbital, as between the atoms. Most metals' empty p shells aren't projected on, so their neighbours' counts and shares take in part of that weight.", "The d shell of Y is wide enough to take in part of the neighbours' states, so its weight in the filled states and at the Fermi level can be too high."], "values": {"filled_shells": {"Y 4d": {"electrons_per_atom": 2.1, "centre_eV": -2.76, "lower_mark_eV": -7.1, "upper_mark_eV": -0.5}, "Ru 4d": {"electrons_per_atom": 7.5, "centre_eV": -2.3, "lower_mark_eV": -4.3, "upper_mark_eV": -0.6}, "Ga 4s": {"electrons_per_atom": 1.0, "centre_eV": -6.74, "lower_mark_eV": -10.2, "upper_mark_eV": -2.9}, "Ga 4p": {"electrons_per_atom": 2.1, "centre_eV": -3.65, "lower_mark_eV": -8.4, "upper_mark_eV": -0.8}}, "states_at_the_fermi_level_per_eV_per_atom": 0.64, "mean_states_per_eV_per_atom_in_ranges_from_the_fermi_level": {"−1.5 to 0 eV": 0.46, "−0.3 to 0 eV": 0.49, "0 to 0.3 eV": 0.72, "0 to 1.5 eV": 0.43}, "shares_at_the_fermi_level_percent": {"Ga 4p": 37, "Ru 4d": 28, "Y 4d": 26, "Ga 4s": 7, "the rest": 3}, "states_at_the_fermi_level_per_eV_per_atom_of_its_element": {"Y 4d": 0.75, "Ru 4d": 1.61, "Ga 4s": 0.064, "Ga 4p": 0.35}}, "structure": {"cell": {"a": 5.75, "c": 5.713}, "sites": [["Y", "2d", "1/3", "2/3", 0.1526], ["Ru", "1a", 0, 0, 0], ["Ga", "6i", 0.1745, 0.8255, 0.6777]], "relaxed_in": "r²SCAN", "starting_structure": "a calculated one from the Alexandria database"}, "ground_state": {"method": "r²SCAN", "program": "our DFT code", "energy_above_hull_meV_per_atom": 107, "magnetic_order": "none"}, "notes_on_the_results": {"notes": ["Within 1.5 eV of the Fermi level the density of states, per eV and atom and averaged over about 0.1 eV, is highest (0.79) at +0.10 eV. It stays above half of that from −0.33 to +0.62 eV. Within 1.5 eV of the Fermi level it is lowest (0.22) at +0.80 eV."]}, "run_times": {"this_property": ["Our DFT code, r²SCAN single point with density of states (9 atoms, 294 k-points, 2,028-point k-mesh for the density of states): 17 s on 16 vCPUs (AMD EPYC)."]}}